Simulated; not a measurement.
{"formula": "Nb2O2(Se2O5)(SeO3)2", "space_group": "Pc", "property": "surface energy and band edges", "of": {"face": "(0 0 1)", "terminations": ["half a plane of O, with O at 0.76 Å, Se at 1.29 Å, Se at 1.58 Å, 2 O (out of 3 O) at 1.95 Å and NbO at 2.37 Å beneath it as cut", "O (out of 3 O), with O at 0.72 Å, Se at 1.26 Å, O at 1.45 Å, half a plane of O at 1.97 Å and NbO2 at 2.37 Å beneath it as cut"]}, "method": {"name": "r²SCAN on a slab", "program": "dft"}, "notes": ["The cut isn't flat, but goes round some atoms.", "The cut breaks 5.2 Nb–O (2.01 to 2.15 Å) bonds per nm², for the two new faces together.", "The slab's two sides differ, so its energy and stress are their means, and any pair of numbers is in the order of the terminations.", "The slab is bare and stoichiometric. A learned potential (PET-OMat) chose its cut.", "The remaining notes are on the crystal's structure and ground state.", "The gap in r²SCAN is typically 20 to 30% too narrow, by our tests."], "caution": "Some of these results are doubtful; see the notes after them.", "values": {"mean_surface_energy_J_per_m2": null, "ionisation_energy_eV": null, "electron_affinity_eV": null}, "structure": {"cell": {"a": 11.461, "b": 6.724, "c": 7.59, "beta": 108.95}, "sites": [["Nb", "2a", 0, 0.0043, 0], ["Nb", "2a", 0.3496, 0.4932, 0.8893], ["Se", "2a", 0.0126, 0.4442, 0.7393], ["Se", "2a", 0.336, 0.0567, 0.1524], ["Se", "2a", 0.6613, 0.4824, 0.4333], ["Se", "2a", 0.6739, 0.0709, 0.7794], ["O", "2a", 0.0034, 0.0781, 0.2282], ["O", "2a", 0.011, 0.2871, 0.5592], ["O", "2a", 0.168, 0.4784, 0.8323], ["O", "2a", 0.1828, 0.0144, 0.0538], ["O", "2a", 0.3327, 0.2156, 0.3279], ["O", "2a", 0.3552, 0.4212, 0.6647], ["O", "2a", 0.3595, 0.2133, 0.9899], ["O", "2a", 0.5305, 0.4727, 0.5034], ["O", "2a", 0.5879, 0.0995, 0.3288], ["O", "2a", 0.6775, 0.246, 0.964], ["O", "2a", 0.7669, 0.4157, 0.626], ["O", "2a", 0.8205, 0.0212, 0.3891], ["O", "2a", 0.9921, 0.287, 0.9028]], "relaxed_in": "r²SCAN", "starting_structure": "a calculated one from the Materials Project", "slab": {"atoms": 114, "thickness_A": 21.5, "surface_cell": {"a": 6.72, "b": 11.46, "gamma": 90.0}}}, "ground_state": {"method": "r²SCAN", "program": "dft", "energy_above_hull_meV_per_atom": 0, "magnetic_order": "none"}, "notes_on_the_results": {"notes": ["As cut, the slab has an electric field inside, from a polar cut or from charge that passes between its sides, and it wasn't relaxed. Another termination of this face needn't have one. Such a field tilts a slab's levels, and makes its energy depend on its thickness. So its figures are unreliable, and none is given as a value."], "on_the_method": {"known_error": "None applies, since it gives no value."}}, "run_times": {"this_property": ["The learned potential PET-OMat, first guess at the structure, which DFT may not use (38 atoms): 14 s on 4 vCPUs (AMD EPYC).", "The learned potential PET-OMat, screening and relaxations of candidate slabs, 6 runs: from 3.7 min (at most 128 atoms, 1 face) to 14 min (at most 128 atoms, 13 faces) on 16 vCPUs, summing to 40 min.", "r²SCAN single point, 21 runs: from 10 s (38 atoms, 30 k-points) to 19 min (190 atoms, 30 k-points, cell with vacuum) on 16 vCPUs, summing to 70 min.", "r²SCAN single point (38 atoms, 20 k-points): 46 s on 4 vCPUs (Intel Xeon).", "r²SCAN relaxation in a fixed cell, 3 runs (6 k-points, cell with vacuum): from 49 s (76 atoms, 13 steps) to 4.7 min (114 atoms, 12 steps) on 16 vCPUs, summing to 6.8 min.", "r²SCAN single point with band energies (114 atoms, 6 k-points, bands at 17 k-points, cell with vacuum): 86 s on 16 vCPUs (AMD EPYC).", "r²SCAN single point with band energies, 2 runs (38 atoms, bands at 1 k-point): 21 s (12 k-points) and 26 s (18 k-points) on 4 vCPUs (Intel Xeon).", "HSE06 single point with band energies (38 atoms, 18 k-points, bands at 1 k-point): 77 s on 16 vCPUs (Intel Xeon).", "Together these used 32 vCPU-hours.", "These runs were for 7 cuts of its faces together."]}}